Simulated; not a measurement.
{"formula": "Sr6Te5", "space_group": "C2/m", "property": "electric field gradients and quadrupole couplings", "method": {"name": "r²SCAN+rVV10", "program": "dft", "known_error": "In our tests on 74 crystals, 83 quadrupole couplings of various elements lay typically 10% from the measured ones, and within 25% four times in five, though small ones can be far off."}, "notes": ["The gradients are for atoms at rest. Vzz is the tensor's principal value of largest size. A coupling is the size of eQVzz/h, for the isotope's tabulated quadrupole moment Q (Stone, IAEA, INDC(NDS)-0833, 2021). A site's number counts its element's sites in the structure's order.", "Spin–orbit coupling is left out, which can move the gradients at and beside Te. In our tests it moved some heavy elements' by next to nothing, and Bi's in Bi₂Se₃ by over half."], "caution": "The crystal's structure or ground state is in some doubt; see the notes after the results.", "structure": {"cell": {"a": 8.105, "b": 14.033, "c": 8.106, "beta": 109.52}, "sites": [["Sr", "4i", 0.2561, 0, 0.7475], ["Sr", "8j", 0.2448, 0.337, 0.7457], ["Te", "2a", 0, 0, 0], ["Te", "4g", 0, 0.3309, 0], ["Te", "4h", 0, 0.1663, 0.5]], "relaxed_in": "r²SCAN+rVV10", "starting_structure": "a calculated one from the Alexandria database"}, "values": {"sites": {"Sr1": {"Vzz_1e21_V_per_m2": 2.17, "asymmetry": 0.05, "Vzz_axis": "towards a neighbouring Te", "isotope": "87Sr", "quadrupole_coupling_size_MHz": 16.0, "highest_NQR_line_MHz": 2.66}, "Sr2": {"Vzz_1e21_V_per_m2": 2.12, "asymmetry": 0.03, "Vzz_axis": "towards a neighbouring Te", "isotope": "87Sr", "quadrupole_coupling_size_MHz": 15.6, "highest_NQR_line_MHz": 2.61}, "Te1": {"Vzz_1e21_V_per_m2": -2.95, "asymmetry": 0.34}, "Te2": {"Vzz_1e21_V_per_m2": -1.83, "asymmetry": 0.54}, "Te3": {"Vzz_1e21_V_per_m2": -2.3, "asymmetry": 0.02}}}, "ground_state": {"method": "r²SCAN+rVV10", "program": "dft", "energy_above_hull_meV_per_atom": 55, "magnetic_order": "none"}, "notes_on_the_results": {"notes": ["The remaining notes are on the crystal's structure and ground state.", "In r²SCAN+rVV10, a gap as narrow as this crystal's is often half the real one, or less."]}, "run_times": {"this_property": ["r²SCAN+rVV10 single point with electric field gradients (11 atoms, 96 k-points): 12 s on 16 vCPUs (AMD EPYC)."]}}